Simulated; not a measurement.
{"formula": "KMnCl3", "space_group": "Pm-3m", "property": "relaxed structure and formation energy", "method": {"name": "r²SCAN+U (U = 1.7 eV on Mn)", "program": "dft", "known_error": "On oxides and halides with a U in our tests, it missed measured formation enthalpies by 0.03 eV per atom and volumes by 1% on average. Its competing phases and elements may have used any of our builds. Put on one zero, their energies agreed within 0.13 meV per atom in nine of ten, but about one magnetic run in fifty ended in another state."}, "notes": ["A learned potential took the relaxation's first steps, and DFT finished it. No distortion of lower symmetry was looked for, except any that an order of spins or orbitals brings, so the crystal may be unstable against one.", "The hull is built from a list of measured and predicted phases of these elements, in the same method. Most of those were relaxed by a learned potential and then loosely by DFT, which in a few left the potential's cell as it was.", "The energies of the metals with a U, and of O₂, F₂ and Cl₂, each have a shift that is fitted to measured formation enthalpies.", "The formation energy is relative to bcc K, Mn's fitted energy and Cl₂'s fitted energy.", "Its gap is called direct or indirect in the zone of the magnetic cell, which is twice as large as the crystal's primitive cell and folds its bands.", "In our tests on five chlorides and bromides, the gap in r²SCAN with a U was up to 1.5 eV too narrow.", "r²SCAN+U can choose the wrong magnetic order, or give one to a crystal that really has none."], "values": {"formation_energy_eV_per_atom": -1.887, "energy_above_hull_meV_per_atom": 22, "band_gap_eV": 4.68, "gap_is_direct": false, "least_direct_gap_eV": 4.85, "density_g_per_cm3": 2.62, "volume_Å3_per_atom": 25.38, "magnetic_order": "antiferromagnetic", "kind_of_order_is_decided_in_this_method": true, "net_moment_μB_per_formula_unit": 0.0, "dimensions_of_bonding": 3, "is_polar": false, "nearest_neighbours_Å": {"Mn–Cl": 2.51, "K–Cl": 3.55}, "neighbours": {"K": "12 Cl at 3.55 Å [KCl₁₂ cuboctahedron]", "Mn": "6 Cl at 2.51 Å [MnCl₆ octahedron]", "Cl": "2 Mn at 2.51 Å (180° apart) and 4 K at 3.55 Å"}, "lowest_mixture_of_other_formulas": [{"formula": "K2Mn3Cl8", "space_group": "C2/m", "share_of_atoms": 0.78, "formation_energy_eV_per_atom": -1.837, "structure_is_from": "Alexandria"}, {"formula": "K4MnCl6", "space_group": "R-3c", "share_of_atoms": 0.22, "formation_energy_eV_per_atom": -2.09, "structure_is_by_analogy": true}], "energy_above_that_mixture_meV_per_atom": 5}, "measured": ["Measured on KMnCl3 (tetragonal perovskite): density 2.67 g/cm³ (flotation in toluene).", "Measured on KMnCl3 (phase not stated): formation enthalpy -223.4 kcal/mol (298 K, solution calorimetry)."], "structure": {"cell": {"a": 5.025}, "sites": [["K", "1a", 0, 0, 0], ["Mn", "1b", 0.5, 0.5, 0.5], ["Cl", "3c", 0, 0.5, 0.5]], "relaxed_in": "r²SCAN+U (U = 1.7 eV on Mn)", "before_relaxation": {"source": "a calculated one from the Materials Cloud three-dimensional crystals database, as copied in the data set Massive Atomic Diversity", "space_group": "Pm-3m", "cell": {"a": 4.959}, "sites": [["K", "1a", 0, 0, 0], ["Mn", "1b", 0.5, 0.5, 0.5], ["Cl", "3c", 0, 0.5, 0.5]]}}, "notes_on_the_results": {"notes": ["Through its 6 Cl, Mn shares corners with 6 Mn (Mn–Cl–Mn 180°). That count leaves out K.", "The crystal lies 22 meV per atom above another structure of this formula, one from the Materials Project in space group Pnma. That structure has a formation energy of −1.909 eV per atom and 24.7 Å³ per atom, and is listed with 20 atoms in its primitive cell. On its own mesh of k-points, that structure's gap is 4.1 eV in r²SCAN+U (a full calculation may find another magnetic order, and a gap that differs by about 1 eV).", "Occupations of the d shells' natural orbitals, out of 1 for each spin, with U = 1.7 eV on Mn: Mn, majority 1.00 × 3, 0.99 × 2 and minority 0.10 × 2, 0.03 × 3."]}, "run_times": {"relaxation_and_ground_state": ["r²SCAN+U single point, 7 runs (spin-polarised): from 6 s (5 atoms, 128 k-points, light settings) to 10 s (10 atoms, 64 k-points, light settings) on 4 vCPUs (AMD EPYC), summing to 50 s.", "r²SCAN+U relaxation, 2 runs (5 atoms, spin-polarised): 9 s (5×5×5 k-mesh, 4 steps) and 9 s (500 k-points, 2 steps) on 4 vCPUs (AMD EPYC).", "r²SCAN+U relaxation (10 atoms, 6×6×6 k-mesh, spin-polarised, 4 steps): 9 s on 16 vCPUs (AMD EPYC).", "r²SCAN+U single point with band energies, 2 runs (10 atoms, 6×6×6 k-mesh, spin-polarised): 9 s (bands at 6 k-points) and 17 s (bands at 20 k-points) on 4 vCPUs (AMD EPYC).", "Together these used 8.7 vCPU-minutes."]}}